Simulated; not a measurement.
{"formula": "Sr2BN2F", "space_group": "Pnma", "property": "point defect", "of": {"defect": "F on N's site", "site": ["N", "4c", 0.3173, 0.25, 0.7293]}, "method": {"name": "r²SCAN supercell at one k-point, searched from several starting structures in PBEsol, corrected for its size, and set against HSE06's band edges", "program": "VASP 6.6.1, with our DFT code for the band edges and the permittivity, and pydefect 0.10.1 for the correction", "known_error": "This sort of defect wasn't checked systematically, but donors' levels deeper than 0.1 eV were 0.4 eV from measured ones on average, and anion vacancies' 0.6 eV; formation energies were 0.5 eV off for Schottky and Frenkel pairs, nearly all in halides, and a like calculation of neutral oxygen vacancies was 0.8 eV off."}, "notes": ["Charges from +2 to 0 were calculated, in a supercell of 72 atoms whose images lie 9.9 Å apart. There, at one mean-value k-point, away from Γ, VASP relaxed eleven defect structures with PBEsol, and then, with r²SCAN, the best at each charge that the defect held. A relaxation stops, often at its first step in the second functional, once it is predicted to gain under 4 meV more in the first or 8 meV in the second, and that gain is counted. One that runs out of steps may have up to 50 meV left. The size correction (after Kumagai and Oba) uses a static permittivity of 9.4 to 10.4 by axis. Of two sites it is on the one that is lowest at a charge of +2, by 0.62 eV in PBEsol. Its other charges were started only there, and on another site its levels may differ.", "F₂ and N₂ are taken as no richer than at 1000 K and 1 bar, and all else is at 0 K.", "The remaining notes are on the crystal's structure and ground state.", "The gap in r²SCAN is typically 20 to 30% too narrow, by our tests."], "caution": "Some of these results are doubtful; see the notes after them.", "structure": {"cell": {"a": 9.865, "b": 3.908, "c": 10.197}, "sites": [["Sr", "4c", 0.0262, 0.25, 0.1616], ["Sr", "4c", 0.1767, 0.25, 0.5201], ["B", "4c", 0.2289, 0.25, 0.8276], ["N", "4c", 0.1472, 0.25, 0.9337], ["N", "4c", 0.3173, 0.25, 0.7293], ["F", "4c", 0.4538, 0.25, 0.1005]], "relaxed_in": "r²SCAN", "starting_structure": "a measured one from the Crystallography Open Database"}, "values": {"host_band_gap_eV": 3.74, "stable_charges": [2, 0], "further_charges_may_be_stable": true, "transition_levels": [{"charges": "+2/0", "above_valence_band_eV": 0.83, "below_conduction_band_eV": 2.91}], "formation_energy_with_fermi_level_at_valence_band_top_eV": {"+2": 0.04, "+1": 1.01, "0": 1.71}, "formation_energy_with_fermi_level_in_mid_gap_eV": 1.71, "growth_for_these_energies": {"favours_the_defect": "most", "chemical_potentials_from_elements_at_0_K_eV": {"F": -6.36, "N": -2.64}, "in_equilibrium_with": ["elemental Sr", "solid SrF₂ from the Materials Project", "solid SrB₆ from the Materials Project"]}, "opposite_growth": {"chemical_potentials_from_elements_at_0_K_eV": {"F": -6.15, "N": -1.03}, "in_equilibrium_with": ["N₂ gas at 1000 K and 1 bar", "solid Sr₃B₂N₄ from OQMD", "solid Sr₃BN₃ (structure by analogy)"], "adds_to_formation_energy_eV": 1.4}, "capture_of_a_carrier": {"charge_before": 2, "captures": "electron", "zero_phonon_line_eV": 2.77, "relaxation_energy_eV": 2.03, "mean_phonon_energy_meV": 32, "huang_rhys_factor": 63.8, "classical_barrier_to_nonradiative_capture_eV": 0.07, "emission_peak_if_radiative_eV": null, "emission_width_at_300_K_eV": null}}, "ground_state": {"method": "r²SCAN", "program": "our DFT code", "energy_above_hull_meV_per_atom": 0, "magnetic_order": "none"}, "notes_on_the_results": {"notes": ["Aligned by the mean electrostatic potential, HSE06's valence-band top lies 0.49 eV below r²SCAN's, and its conduction-band bottom 0.20 eV above r²SCAN's, whose gap is 3.05 eV with the supercell's settings. Unless it is said below, a deep level stays put while those edges move, so its depth changes by that edge's shift.", "The level (+2/0) takes more than one electron at once (negative U), and there the charge +1 lies 0.13 eV higher.", "At a charge of +2, it has 1 B at 1.33 Å, where N had 1 B at 1.33 Å, and lies 0.3 Å off the site. At a charge of 0, it has 3 Sr at 2.35 to 2.45 Å and 1 B at 2.61 Å, where N had 1 B at 1.33 Å and 1 Sr at 2.54 Å, and lies 0.7 Å off the site, and one B atom has moved 0.7 Å away from the defect's site.", "At a charge of +2 the defect can capture an electron from the conduction-band bottom, which frees 2.77 eV. The atoms then move, by 5.0 amu^½ Å in mass-weighted distance, and give 2.03 eV to phonons, so the emission peaks at 0.74 eV. Of that relaxation, 0.36 eV is the correction for the cell's size, mostly for the ions' polarisation beyond it. The motion and its forces are only those within the cell. By the forces that set off that motion, the phonons' mean energy is 32 meV, and so the Huang–Rhys factor is 64. That makes the band 0.60 eV wide at half its height in the cold, and 0.81 eV at 300 K. The two states' parabolas cross 0.07 eV up, which is the classical barrier to capture without light. Any error in HSE06's gap passes into these energies. This capture is at the level (+2/+1), 0.97 eV above the valence-band top and 2.77 eV below the conduction-band bottom. That isn't among the levels above, since the state at a charge of +1 misses being stable by 0.13 eV where it comes nearest. In that state, with one unpaired electron and 53% of the atoms' spin on one B, it has 1 B at 1.49 Å, where N had 1 B at 1.33 Å, and lies 0.3 Å off the site. Stiff modes rule the phonons' mean energy, so the Huang–Rhys factor is a lower bound. By these energies so much of what the capture frees goes to phonons that it would hardly give light, so its peak and width are only for information. In our tests in GaN, this method's emission peaks were 0.15 to 0.9 eV too low.", "No run was made at a negative charge, since the search stops where PBEsol shows no level of the defect's own for more electrons, so such a state isn't ruled out.", "Only the nearest neighbours are listed, so longer bonds may be left out. HSE06 often makes so wide a gap too narrow, by a few tenths of an eV or, in the widest, by over 2 eV, so levels may lie further from one edge or both than is given, and one just inside the true gap may be missed. The edges' error also passes into the formation energies of charged states, and of those with a shallow or localised carrier."]}, "run_times": {"this_property": ["Our DFT code, r²SCAN single point (24 atoms, 24 k-points): 14 s on 4 vCPUs (AMD EPYC).", "Our DFT code, HSE06 single point (24 atoms, 12 k-points): 58 s on 16 vCPUs (AMD EPYC).", "Our DFT code, r²SCAN single point with band energies (24 atoms, 48 k-points, bands at 4 k-points): 24 s on 4 vCPUs (AMD EPYC).", "Our DFT code, r²SCAN DFPT Γ-point phonons, permittivity and Born charges with their ground state (24 atoms, 24 k-points, further k-points of its own for the field's response): 51 s on 16 vCPUs (AMD EPYC).", "pydefect, finite-size charge corrections, 11 runs: 2 to 3 s each on 4 vCPUs (AMD EPYC), summing to 26 s.", "Its runs, timed or not, include those on the perfect crystal, and any on an element, but not those behind its hull of competing phases."]}}